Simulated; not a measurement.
{"material": "amorphous SiO₂/largely crystalline HfO₂ with an oxide layer of 50% Mg and 50% Sc, at 10.9×10¹⁴ cations/cm²", "family": "thinner and thicker dipole layers between amorphous silica and largely crystalline hafnia", "design": {"dopant": "Sc", "codopant": "Mg", "share": 50, "cations": 12}, "added_cations_1e14_per_cm2": {"Mg": 5.44, "Sc": 5.44}, "method": "Learned potentials made this structure. NEP89 quenched the two films, and PET-MAD relaxed them, and then, with every mass set to 25 u, melted the middle of the stack at 5000 K, held it at 3200 K for 4.5 ps, cooled it to 1400 K in 9 ps and then to 100 K, and relaxed it. r²SCAN at 500 eV (PAW, Γ point, dipole correction) then relaxed it for up to 12 steps, towards 0.12 eV/Å. Atoms tagged 0 stayed where the potentials put them, and those tagged 2 moved as one body. The undoped stacks' and crystalline oxides' values were calculated beforehand in the DFT code, with the same PAW files. A threshold shift is the vacuum step of a blank, which is the same stack with a layer of HfO₂, less this stack's. The blank's layer has as many cations as this one. What HSE06 adds to the blank is taken from a blank with eight. No cell was tested for whether bonds still join the silica to the hafnia.", "check_against_measurements": "At this dose the method failed its check. With La, Al and Y, mean shifts from the blank were 0.37 V off, where predicting no shift gives 0.29, though the three came out in the measured order. From the stack with no layer, which wasn't the check's zero, they were 0.20 V off. The measured values were interpolated or scaled from other doses, and the other elements and quantities are unchecked at this one. Measured with Mg alone, in other stacks: −0.2 V (Ritzenthaler et al., ICICDT 2015) and −0.5 V (Sato et al., VLSI Symposium 2008), both at unknown doses. Measured with Sc alone, in other stacks: −0.05 V for a whole film of its oxide, with fixed charge taken out (Adachi et al., ECS Transactions 11(4), 157, 2007).", "limits": "There is no silicon channel, gate metal or fixed charge, and the layer was put at the interface by hand. The potentials have no explicit long-range electrostatics. PET-MAD's energies favour large dipoles more than r²SCAN's do, so it probably exaggerates differences between layers. The slab's free faces can set its gap. The melt's height is fixed by an assumed volume for each oxide, which the added thickness mostly repeats.", "note": "This is one small glass. Its step scatters from glass to glass by 0.6 to 1.2 V, depending on the layer, so only the mean of many is a prediction. A state's shares are as the DFT code divides it among the atoms, and another division would give other shares.", "zero_of_the_shifts": "The blank only adds HfO₂ to HfO₂, which should shift nothing, yet its vacuum step lies 0.41 ± 0.05 V from that of the stack with no layer, for an unknown cause. So the zero of these shifts is unsure by about that much, and those from the blank were mostly more negative than the measured ones.", "threshold_shift_of_all_cells_V": {"mean": -0.558, "standard_error": 0.078, "cells": 127, "mean_from_the_stack_with_no_layer": -0.146}, "r2SCAN": {"vacuum_step_hafnia_less_silica_eV": 0.33, "slab_gap_eV": 3.779, "highest_filled_state_shares": {"Si": 0.0, "O": 0.95, "Hf": 0.05, "Mg": 0.0, "Sc": 0.0}, "lowest_empty_state_shares": {"Si": 0.16, "O": 0.6, "Hf": 0.04, "Mg": 0.06, "Sc": 0.14}, "threshold_shift_V": -1.644, "largest_force_left_eV_per_angstrom": 0.112, "dopants": {"Mg": {"effective_coordination_number": 4.21, "oxygen_bond_angstrom": 2.013, "share_of_its_oxygens_on_Si": 0.6, "share_of_its_oxygens_on_Hf": 0.45}, "Sc": {"effective_coordination_number": 4.39, "oxygen_bond_angstrom": 2.04, "share_of_its_oxygens_on_Si": 0.38, "share_of_its_oxygens_on_Hf": 0.71}}, "Si_O_Si_bridges": 40, "oxygens_on_one_Si": 16, "O_O_bonds": 0}, "structure_from_the_learned_potentials": {"cell_angstrom": [10.5, 10.5, 29.0], "elements": "Si Si Si Si O Si O O O O O O O O Si O Si O O O O Si Si O Si O Si Si O Si O Si O O Si O O Si Si O Si O O O Si O Si O O O O O O O O Si O O O Si O O O O O O Si O O O Si O O O O Hf Hf Hf O O Hf O Hf O Hf O O Hf O O Hf Hf O O Hf Hf O O Hf Hf O O O O Hf O O Hf O Hf O O Hf O O O O O O O Hf O O O O Hf Hf O O O O O Hf Hf O O O O O O O O Hf Hf O Mg O O O O O O O Mg O Sc O O O O O Sc O Sc Sc Sc Sc Mg Mg Mg Mg", "tags": "101101010100101010011001100100000010100100011100110111110010110101011110122222222111122111122121111111221112212121212212111211212211122212122222111111111111111111111111111", "positions_angstrom": [[4.236, 1.287, 11.056], [0.029, 0.477, 6.178], [5.476, 6.092, 14.037], [1.39, 1.087, 9.854], [0.359, 4.674, 5.539], [9.303, 2.635, 11.05], [9.82, 3.483, 7.561], [9.627, 3.607, 12.269], [0.684, 6.24, 7.749], [8.59, 1.304, 11.677], [0.181, 1.954, 5.527], [3.672, 9.9, 7.83], [10.256, 7.474, 10.057], [10.15, 7.222, 5.55], [4.43, 3.984, 9.427], [7.643, 7.976, 5.628], [10.339, 6.114, 9.139], [6.54, 6.491, 7.426], [8.519, 3.264, 5.258], [4.789, 0.002, 10.163], [1.908, 8.776, 12.833], [5.299, 6.483, 8.438], [2.772, 0.63, 7.229], [7.655, 9.95, 14.752], [8.286, 10.258, 11.321], [7.267, 3.893, 7.48], [9.726, 9.904, 8.699], [2.017, 5.044, 10.927], [4.418, 3.445, 7.93], [9.18, 8.419, 6.055], [9.658, 9.838, 5.379], [4.358, 3.107, 6.359], [4.987, 6.878, 5.347], [2.139, 1.494, 8.457], [0.62, 2.152, 15.234], [1.559, 10.446, 6.387], [4.228, 8.244, 12.283], [0.732, 6.16, 6.119], [6.57, 6.749, 5.838], [5.144, 7.978, 9.234], [3.713, 6.039, 6.01], [9.44, 8.628, 7.674], [3.912, 6.239, 7.614], [4.715, 2.716, 10.389], [4.093, 9.291, 9.294], [2.322, 6.542, 11.437], [8.556, 4.02, 8.435], [9.779, 0.637, 7.623], [4.176, 6.802, 14.713], [7.903, 0.322, 17.495], [2.232, 6.563, 5.617], [0.318, 2.119, 10.552], [5.463, 5.274, 9.515], [7.811, 7.472, 10.897], [8.432, 3.169, 9.803], [9.319, 7.6, 11.405], [7.074, 5.351, 5.187], [8.817, 5.601, 8.758], [9.678, 6.771, 12.707], [9.993, 3.36, 5.95], [0.556, 5.058, 10.169], [2.581, 1.101, 10.978], [3.708, 4.437, 5.662], [0.583, 10.183, 9.588], [3.584, 1.677, 6.27], [2.248, 3.988, 12.134], [7.146, 3.866, 5.856], [2.991, 4.596, 9.73], [2.815, 8.758, 10.137], [8.465, 10.053, 9.712], [2.752, 8.082, 11.636], [5.812, 2.971, 5.626], [0.674, 10.095, 20.24], [0.676, 6.54, 23.76], [7.679, 6.539, 23.753], [4.179, 10.421, 22.282], [5.928, 2.585, 23.383], [7.678, 10.422, 22.284], [5.928, 4.056, 21.99], [9.43, 6.584, 21.797], [9.427, 2.585, 23.389], [0.776, 1.139, 13.925], [7.687, 6.082, 16.68], [6.914, 2.486, 18.932], [2.494, 9.27, 19.687], [5.929, 6.583, 21.797], [9.429, 4.056, 21.998], [5.983, 7.67, 19.604], [8.047, 7.912, 19.78], [3.818, 7.693, 19.574], [0.614, 7.917, 16.897], [7.679, 5.17, 22.28], [7.674, 3.733, 23.81], [7.658, 4.056, 17.015], [0.678, 5.172, 22.285], [8.417, 2.276, 17.534], [4.201, 5.168, 20.134], [0.633, 5.517, 20.122], [6.335, 9.957, 16.428], [5.785, 4.198, 19.256], [10.152, 8.75, 15.095], [2.435, 0.364, 18.438], [2.425, 1.336, 21.8], [2.427, 9.309, 21.999], [9.375, 10.37, 19.328], [10.113, 9.425, 17.656], [4.573, 2.5, 19.762], [0.676, 10.423, 22.285], [5.93, 1.333, 21.8], [9.209, 6.317, 19.705], [2.424, 6.587, 21.802], [9.737, 1.734, 18.867], [4.178, 5.171, 22.281], [4.961, 0.805, 17.445], [4.18, 6.538, 23.755], [2.169, 5.883, 17.185], [9.427, 9.307, 21.994], [4.179, 3.73, 23.808], [4.135, 10.409, 20.247], [5.929, 9.305, 21.993], [5.803, 0.801, 19.382], [7.57, 0.067, 20.191], [7.724, 5.053, 20.114], [0.678, 1.29, 23.76], [3.938, 3.555, 15.05], [2.85, 4.034, 16.723], [2.428, 2.584, 23.385], [7.184, 7.991, 16.236], [7.677, 8.981, 23.81], [0.675, 8.982, 23.811], [9.77, 1.703, 16.015], [5.157, 5.076, 12.85], [2.427, 5.945, 19.273], [2.427, 7.835, 23.387], [4.179, 8.98, 23.809], [0.678, 3.733, 23.813], [1.391, 7.79, 18.792], [7.678, 1.29, 23.759], [8.89, 6.126, 15.107], [4.177, 1.288, 23.754], [2.428, 4.057, 21.996], [9.427, 1.336, 21.803], [5.928, 7.833, 23.383], [9.427, 7.834, 23.383], [6.221, 6.177, 18.35], [9.753, 5.043, 13.718], [0.568, 3.657, 14.613], [4.69, 1.483, 12.589], [6.281, 5.348, 15.258], [2.242, 8.991, 16.075], [1.955, 2.069, 16.215], [5.918, 9.243, 18.433], [2.296, 3.715, 18.67], [0.902, 2.759, 12.718], [4.72, 4.031, 17.5], [2.709, 2.073, 19.727], [6.528, 7.274, 13.467], [9.443, 9.242, 12.012], [6.86, 9.913, 11.992], [4.696, 9.959, 15.115], [6.523, 1.688, 15.414], [6.127, 8.029, 11.664], [9.519, 6.542, 17.703], [8.305, 7.958, 14.404], [5.806, 3.436, 15.863], [3.458, 8.528, 14.421], [3.184, 0.359, 16.611], [9.239, 10.27, 16.023], [6.18, 0.575, 13.739], [0.391, 9.704, 13.514], [4.029, 3.553, 13.077]]}, "structure_after_r2SCAN": {"cell_angstrom": [10.5, 10.5, 29.0], "elements": "Si Si Si Si O Si O O O O O O O O Si O Si O O O O Si Si O Si O Si Si O Si O Si O O Si O O Si Si O Si O O O Si O Si O O O O O O O O Si O O O Si O O O O O O Si O O O Si O O O O Hf Hf Hf O O Hf O Hf O Hf O O Hf O O Hf Hf O O Hf Hf O O Hf Hf O O O O Hf O O Hf O Hf O O Hf O O O O O O O Hf O O O O Hf Hf O O O O O Hf Hf O O O O O O O O Hf Hf O Mg O O O O O O O Mg O Sc O O O O O Sc O Sc Sc Sc Sc Mg Mg Mg Mg", "tags": "101101010100101010011001100100000010100100011100110111110010110101011110122222222111122111122121111111221112212121212212111211212211122212122222111111111111111111111111111", "positions_angstrom": [[4.215, 1.214, 11.021], [0.029, 0.477, 6.178], [5.358, 5.831, 13.748], [1.373, 1.048, 9.834], [0.359, 4.674, 5.539], [9.246, 2.539, 11.005], [9.82, 3.483, 7.561], [9.594, 3.489, 12.224], [0.684, 6.24, 7.749], [8.521, 1.223, 11.628], [0.181, 1.954, 5.527], [3.672, 9.9, 7.83], [10.27, 7.429, 10.043], [10.15, 7.222, 5.55], [4.425, 3.961, 9.436], [7.643, 7.976, 5.628], [10.34, 6.083, 9.124], [6.54, 6.491, 7.426], [8.519, 3.264, 5.258], [4.755, -0.058, 10.132], [1.811, 8.639, 12.696], [5.299, 6.483, 8.438], [2.772, 0.63, 7.229], [7.447, 9.572, 14.635], [8.212, 10.179, 11.273], [7.267, 3.893, 7.48], [9.726, 9.904, 8.699], [1.95, 4.941, 10.862], [4.418, 3.445, 7.93], [9.18, 8.419, 6.055], [9.658, 9.838, 5.379], [4.358, 3.107, 6.359], [4.987, 6.878, 5.347], [2.139, 1.494, 8.457], [0.417, 1.808, 15.083], [1.559, 10.446, 6.387], [4.155, 8.113, 12.128], [0.732, 6.16, 6.119], [6.57, 6.749, 5.838], [5.141, 7.969, 9.211], [3.713, 6.039, 6.01], [9.44, 8.628, 7.674], [3.912, 6.239, 7.614], [4.677, 2.659, 10.369], [4.057, 9.248, 9.268], [2.235, 6.443, 11.34], [8.556, 4.02, 8.435], [9.779, 0.637, 7.623], [4.08, 6.522, 14.47], [7.658, -0.19, 17.282], [2.232, 6.563, 5.617], [0.261, 2.041, 10.494], [5.442, 5.268, 9.511], [7.758, 7.455, 10.707], [8.394, 3.132, 9.772], [9.229, 7.522, 11.313], [7.074, 5.351, 5.187], [8.817, 5.601, 8.758], [9.507, 6.622, 12.589], [9.993, 3.36, 5.95], [0.503, 4.955, 10.094], [2.555, 1.047, 10.957], [3.708, 4.437, 5.662], [0.593, 10.134, 9.561], [3.584, 1.677, 6.27], [2.119, 3.879, 12.056], [7.146, 3.866, 5.856], [2.962, 4.526, 9.691], [2.751, 8.668, 10.018], [8.438, 10.048, 9.66], [2.675, 7.976, 11.509], [5.812, 2.971, 5.626], [0.383, 9.66, 19.968], [0.374, 5.923, 23.482], [7.377, 5.923, 23.475], [3.877, 9.804, 22.005], [5.626, 1.969, 23.105], [7.376, 9.806, 22.006], [5.626, 3.439, 21.712], [9.128, 5.968, 21.52], [9.125, 1.968, 23.112], [0.641, 0.915, 13.709], [7.443, 5.699, 16.5], [6.562, 1.966, 18.606], [2.185, 8.818, 19.43], [5.627, 5.967, 21.52], [9.127, 3.44, 21.721], [5.63, 7.119, 19.424], [7.635, 7.262, 19.674], [3.473, 7.18, 19.333], [0.338, 7.463, 16.733], [7.377, 4.554, 22.002], [7.372, 3.116, 23.532], [7.284, 3.714, 16.853], [0.376, 4.556, 22.008], [7.94, 1.847, 17.094], [3.917, 4.653, 19.871], [0.321, 4.973, 19.86], [6.098, 9.406, 16.326], [5.502, 3.697, 18.972], [9.985, 8.429, 14.906], [2.168, -0.002, 18.268], [2.123, 0.72, 21.523], [2.125, 8.692, 21.721], [9.12, 10.143, 19.065], [9.896, 9.02, 17.483], [4.258, 1.993, 19.53], [0.374, 9.806, 22.008], [5.628, 0.716, 21.522], [8.874, 5.763, 19.487], [2.122, 5.971, 21.524], [9.357, 1.448, 18.464], [3.876, 4.555, 22.004], [4.735, 0.279, 17.253], [3.878, 5.921, 23.478], [1.816, 5.507, 16.908], [9.125, 8.691, 21.716], [3.877, 3.114, 23.531], [3.89, 9.8, 19.988], [5.627, 8.689, 21.716], [5.519, 0.289, 19.201], [7.309, -0.457, 19.922], [7.411, 4.45, 19.843], [0.376, 0.674, 23.483], [3.673, 3.26, 14.782], [2.505, 3.668, 16.442], [2.126, 1.968, 23.108], [6.9, 7.541, 15.995], [7.375, 8.365, 23.533], [0.373, 8.366, 23.533], [9.525, 1.318, 15.729], [4.995, 4.878, 12.524], [2.119, 5.474, 19.07], [2.125, 7.219, 23.109], [3.877, 8.363, 23.532], [0.376, 3.116, 23.535], [1.076, 7.313, 18.602], [7.376, 0.674, 23.482], [8.771, 5.822, 14.987], [3.875, 0.672, 23.477], [2.126, 3.441, 21.719], [9.125, 0.72, 21.526], [5.626, 7.217, 23.105], [9.125, 7.218, 23.106], [5.922, 5.706, 18.085], [9.684, 4.86, 13.617], [0.482, 3.382, 14.608], [4.667, 1.365, 12.544], [6.155, 5.002, 14.919], [2.072, 8.612, 15.926], [1.736, 1.654, 16.052], [5.66, 8.693, 18.233], [2.011, 3.335, 18.393], [0.85, 2.6, 12.67], [4.392, 3.606, 17.229], [2.381, 1.7, 19.52], [6.433, 6.994, 13.21], [9.361, 9.141, 11.925], [6.782, 9.807, 11.897], [4.555, 9.66, 14.885], [6.519, 1.504, 15.379], [6.054, 7.933, 11.515], [9.231, 6.164, 17.517], [8.153, 7.624, 14.254], [5.516, 3.193, 15.614], [3.298, 8.241, 14.289], [2.942, -0.04, 16.468], [9.042, 9.874, 15.876], [6.037, 0.303, 13.746], [0.268, 9.476, 13.42], [3.905, 3.376, 12.876]]}, "run_times": ["melt and quench of 2 cells with the learned potential PET-MAD, 64 runs (171 atoms): 2,186 to 6,576 s each on 4 vCPUs (AMD EPYC, Intel Xeon).", "r²SCAN relaxation, 127 runs (171 atoms): 106 to 808 s each on 16 vCPUs (AMD EPYC, Intel Xeon).", "HSE06 single point, 4 runs (171 atoms): 643 to 748 s each on 16 vCPUs (AMD EPYC)."]}